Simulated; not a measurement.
{"formula": "Rb3CeNd2Se6", "space_group": "C2/m", "property": "electric field gradients and quadrupole couplings", "method": {"name": "r²SCAN+rVV10", "program": "our DFT code", "known_error": "In our tests on 74 crystals, none a known magnet or with a U, 83 quadrupole couplings lay typically 10% from the measured ones, but small ones can be far off, and in four salts with nearly degenerate d orbitals Fe's Mössbauer splittings were mostly 1.6 to 3 times too large."}, "notes": ["The gradients are for atoms at rest. Vzz is the tensor's principal value of largest size. A coupling is the size of eQVzz/h, for the isotope's tabulated quadrupole moment Q (Stone, IAEA, INDC(NDS)-0833, 2021). A site's number counts its element's sites in the structure's order.", "Spin–orbit coupling is left out, which can move the gradients at and beside Ce. In our tests it moved some heavy elements' by next to nothing, and Bi's in Bi₂Se₃ by over half.", "The gradients are those of the magnetic state, whose order, uneven filling of the orbitals or slight distortion can give a site a gradient or an asymmetry that the structure's symmetry forbids. Where it makes a site's atoms differ, the largest is given. An NQR line leaves out the hyperfine field of that order, which would split it.", "Any hyperfine field from the 4f moments of Nd is left out.", "The remaining notes are on the crystal's structure and ground state.", "Nd is calculated as trivalent, with its 4f electrons held in the core, so their moment and levels are left out. Its PAW file is pslibrary's, regenerated with an added f projector that was set by agreement with VASP.", "r²SCAN leaves the 4f electron of trivalent Ce at the Fermi level, which can make an insulator a metal. A partly filled 4f shell has several states in r²SCAN, and a calculation can end in one that is up to 0.1 eV per atom above the lowest.", "r²SCAN+rVV10 can choose the wrong magnetic order, or give one to a crystal that really has none."], "caution": "The crystal's structure or ground state is in some doubt; see the notes after the results.", "values": {"sites": {"Rb1": {"Vzz_1e21_V_per_m2": -4.25, "asymmetry": 0.03, "Vzz_axis": "at 45° to its shortest bond (to Se)", "isotope": "87Rb", "quadrupole_coupling_size_MHz": 13.7, "highest_NQR_line_MHz": 6.86}, "Rb2": {"Vzz_1e21_V_per_m2": -4.25, "asymmetry": 0.02, "Vzz_axis": "at 47° to its shortest bond (to Se)", "isotope": "87Rb", "quadrupole_coupling_size_MHz": 13.7, "highest_NQR_line_MHz": 6.85}, "Ce": {"Vzz_1e21_V_per_m2": null}, "Nd": {"Vzz_1e21_V_per_m2": null}, "Se1": {"Vzz_1e21_V_per_m2": -0.95, "asymmetry": 0.13}, "Se2": {"Vzz_1e21_V_per_m2": -0.95, "asymmetry": 0.13}}}, "structure": {"cell": {"a": 7.545, "b": 13.067, "c": 8.288, "beta": 107.66}, "sites": [["Rb", "2a", 0, 0, 0], ["Rb", "4g", 0, 0.3335, 0], ["Ce", "2d", 0, 0.5, 0.5], ["Nd", "4h", 0, 0.1667, 0.5], ["Se", "4i", 0.233, 0, 0.7034], ["Se", "8j", 0.2352, 0.3326, 0.7035]], "relaxed_in": "r²SCAN+rVV10", "starting_structure": "a calculated one from the Alexandria database"}, "ground_state": {"method": "r²SCAN+rVV10", "program": "our DFT code", "energy_above_hull_meV_per_atom": 0, "magnetic_order_without_the_4f_moments_of_Nd": "ferromagnetic", "kind_of_order_is_decided_in_this_method": false}, "notes_on_the_results": {"notes": ["In 10²¹ V/m², Vzz comes out as +3.03 (asymmetry 0.01) at Ce. That isn't given as a value, since the f shell may be partly filled, and this calculation can't be relied on for which of its orbitals are filled.", "In 10²¹ V/m², Vzz comes out as +3.22 (asymmetry 0.00) at Nd. That isn't given as a value, since the 4f electrons are frozen as a round shell, which leaves out their own gradient.", "The remaining notes are on the crystal's structure and ground state.", "The magnetic order is undecided, since the lowest states are too close to rank with confidence.", "Beside the open 4f shell of trivalent Ce, the gap in r²SCAN+rVV10 usually opens at the 4f levels, and one of this size was typically a third of HSE06's in our tests."]}, "run_times": {"this_property": ["Our DFT code, r²SCAN+rVV10 single point with electric field gradients (12 atoms, 100 k-points, spin-polarised): 47 s on 16 vCPUs (Intel Xeon)."]}}